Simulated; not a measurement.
{"formula": "Sr3Ag7Sb4", "space_group": "C2/m", "property": "Bader charges", "method": {"name": "r²SCAN, with Bader's analysis of the density", "program": "our DFT code", "known_error": "In our tests on over 100 crystals, our DFT code's and VASP's mean charges of an element differed by 0.01 e in the median, and by about 0.3 e at most, in perchlorates, where our DFT code's match a calculation with all the electrons."}, "notes": ["Sites are numbered by element in the order of the structure's list, and are given only where an element's atoms differ by 0.05 e or more.", "A Bader charge is not an oxidation state: in a salt it's usually smaller, and in an alloy it also counts how the atoms share the space.", "Our own script averages the atoms' charges, and gives any maximum of the density on a bond between two like atoms of a non-metal or metalloid to those atoms.", "Electrons between the atoms, as in an electride, count as an atom's unless the density has a maximum there.", "The values leave out spin–orbit coupling."], "structure": {"cell": {"a": 17.228, "b": 4.815, "c": 9.983, "beta": 124.52}, "sites": [["Sr", "2a", 0, 0, 0], ["Sr", "4i", 0.2921, 0, 0.2936], ["Ag", "2c", 0, 0, 0.5], ["Ag", "4i", 0.138, 0, 0.4146], ["Ag", "4i", 0.3458, 0, 0.9957], ["Ag", "4i", 0.4947, 0, 0.6556], ["Sb", "4i", 0.1296, 0, 0.8368], ["Sb", "4i", 0.3474, 0, 0.7148]], "relaxed_in": "r²SCAN", "starting_structure": "a calculated one from the Alexandria database"}, "values": {"mean_charges_e": {"Sr": 1.41, "Ag": -0.2, "Sb": -0.71}, "charges_of_unlike_sites_e": {"Ag1": -0.17, "Ag2": -0.18, "Ag3": -0.28, "Ag4": -0.15, "Sb1": -0.62, "Sb2": -0.79}, "mean_basin_volumes_Å3": {"Sr": 19.4, "Ag": 22.1, "Sb": 32.1}}, "ground_state": {"method": "r²SCAN", "program": "our DFT code", "energy_above_hull_meV_per_atom": 62, "magnetic_order": "none"}, "run_times": {"this_property": ["Our DFT code, r²SCAN single point with Bader charges (14 atoms, 240 k-points): 34 s on 16 vCPUs (Intel Xeon)."]}}